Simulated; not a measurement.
{"formula": "SrCu3Sb2", "space_group": "C2/m", "property": "Mössbauer parameters", "of": {"nucleus": "121Sb"}, "method": {"name": "r²SCAN", "program": "dft", "known_error": "In our tests its isomer shifts missed 16 measured ones by 0.5 mm/s on average, and its quadrupole couplings missed 83 measured ones of various elements, three of them Sb's, by 10% in the median."}, "notes": ["The parameters are for atoms at rest. Velocities are for the γ ray of 37.13 keV. The coupling is eQVzz, for the ground level's tabulated quadrupole moment Q of −543 mb (Stone, IAEA, INDC(NDS)-0833, 2021). A site's number counts its element's sites in the structure's order.", "The isomer shift is against InSb, from the density at the nucleus by a straight line that is fitted to the measured shifts of 16 sites. In our tests that line put InSb itself at +0.47 mm/s, and not at zero. How well it ranks similar crystals hasn't been tested.", "Spin–orbit coupling is left out, which can move the gradients at and beside Sb. In our tests it moved some heavy elements' by next to nothing, and Bi's in Bi₂Se₃ by over half."], "structure": {"cell": {"a": 16.313, "b": 4.291, "c": 7.954, "beta": 114.3}, "sites": [["Sr", "4i", 0.145, 0, 0.0708], ["Cu", "4i", 0.0363, 0, 0.3943], ["Cu", "4i", 0.3044, 0, 0.532], ["Cu", "4i", 0.4168, 0, 0.3895], ["Sb", "4i", 0.192, 0, 0.6864], ["Sb", "4i", 0.4777, 0, 0.79]], "relaxed_in": "r²SCAN", "starting_structure": "a calculated one from the Alexandria database"}, "values": {"sites": {"Sb1": {"isomer_shift_mm_per_s": 1.33, "quadrupole_coupling_mm_per_s": 3.56, "Vzz_1e21_V_per_m2": -8.13, "asymmetry": 0.4, "Vzz_axis": "at 53° to its shortest bond (to Cu)"}, "Sb2": {"isomer_shift_mm_per_s": 0.66, "quadrupole_coupling_mm_per_s": -11.09, "Vzz_1e21_V_per_m2": 25.3, "asymmetry": 0.05, "Vzz_axis": "at 57° to its shortest bond (to Cu)"}}, "mean_isomer_shift_mm_per_s": 1.0}, "ground_state": {"method": "r²SCAN", "program": "dft", "energy_above_hull_meV_per_atom": 37, "magnetic_order": "none"}, "notes_on_the_results": {"notes": ["By Löwdin's projections, Sb1's valence shell holds 1.58 s and 4.05 p electrons, of which the p orbital along the axis of Vzz holds 1.40 electrons, and the two across it 1.33 each on average; Sb2's valence shell holds 1.59 s and 3.92 p electrons, of which the p orbital along the axis of Vzz holds 1.13 electrons, and the two across it 1.40 each on average. These counts move charge from anions to cations, so they compare only between sites with like neighbours, and to about 0.03 electron. In our tests such counts followed large changes of a gradient, but not always those of about 10%. In a few test crystals an s electron was worth about −19 mm/s of shift, and a p electron +1."]}, "run_times": {"this_property": ["r²SCAN single point with electric field gradients, 2 runs (12 atoms): 22 s (384 k-points) and 44 s (864 k-points) on 16 vCPUs.", "r²SCAN single point (12 atoms, 384 k-points): 35 s on 16 vCPUs (Intel Xeon).", "Together these used 27 vCPU-minutes."]}}